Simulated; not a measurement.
{"formula": "NbFe6Al5", "space_group": "Immm", "property": "relaxed structure and formation energy", "method": {"name": "r²SCAN", "program": "dft", "known_error": "On magnetic metals in our tests, it missed measured formation enthalpies by 0.08 eV per atom and volumes by 2% on average. Its competing phases and elements may have used any of our builds. Put on one zero, their energies agreed within 0.13 meV per atom in nine of ten, but about one magnetic run in fifty ended in another state."}, "notes": ["A learned potential took the relaxation's first steps, and DFT finished it. No distortion of lower symmetry was looked for, except any that an order of spins or orbitals brings, so the crystal may be unstable against one.", "The hull is built from a list of measured and predicted phases of these elements, in the same method. Most of those were relaxed by a learned potential and then loosely by DFT, which in a few left the potential's cell as it was.", "In our tests the cohesive energies of 22 transition metals missed by 0.4 eV per atom on average, and a compound carries its elements' errors in proportion.", "The states at the Fermi level are averaged over about 0.1 eV.", "A label such as Fe1 counts that element's sites, in the structure's order.", "The formation energy is relative to bcc Nb, ferromagnetic bcc Fe and fcc Al.", "r²SCAN puts the magnetic metals Cr, Fe and Co too low in energy beside many of their compounds, so one that has been made can seem unstable, most of all where that element is among its competing phases. In our tests, the formation energies of CoSb, Co₂P, Zr₂Co, HfCo₂, FeGe, FeSi and Cr₃Si lay about 0.1 to 0.2 eV per atom above measured ones, but those of Pt's alloys with Cr or Fe (CrPt₃, FePt, FePt₃ and Fe₃Pt) lay about as far below.", "r²SCAN can give a metal moments that are too large, or that the real one lacks, and can choose the wrong order."], "structure": {"cell": {"a": 4.233, "b": 5.739, "c": 12.652}, "sites": [["Nb", "2a", 0, 0, 0], ["Fe", "4h", 0, 0.2344, 0.5], ["Fe", "8l", 0, 0.2634, 0.1677], ["Al", "2d", 0.5, 0, 0.5], ["Al", "4i", 0, 0, 0.3287], ["Al", "4j", 0.5, 0, 0.162]], "relaxed_in": "r²SCAN", "before_relaxation": {"source": "a calculated one from the Alexandria database", "space_group": "Immm", "cell": {"a": 4.115, "b": 5.803, "c": 12.32}, "sites": [["Nb", "2a", 0, 0, 0], ["Fe", "4h", 0, 0.2417, 0.5], ["Fe", "8l", 0, 0.254, 0.1698], ["Al", "2d", 0.5, 0, 0.5], ["Al", "4i", 0, 0, 0.3332], ["Al", "4j", 0.5, 0, 0.1651]]}}, "values": {"formation_energy_eV_per_atom": -0.173, "energy_above_hull_meV_per_atom": 116, "cohesive_energy_eV_per_atom": 4.54, "band_gap_eV": 0.0, "states_at_fermi_level_per_eV_per_atom": 0.52, "unenhanced_sommerfeld_coefficient_mJ_per_K2_per_mol_of_atoms": 1.22, "density_g_per_cm3": 6.08, "volume_Å3_per_atom": 12.81, "magnetic_order": "antiferromagnetic", "kind_of_order_is_decided_in_this_method": true, "net_moment_μB_per_formula_unit": 0.0, "dimensions_of_bonding": 3, "is_polar": false, "nearest_neighbours_Å": {"Fe–Al": 2.51, "Nb–Fe": 2.61}, "neighbours": {"Nb": "8 Fe at 2.61 Å and 6 Al (2 at 2.87 and 4 at 2.95 Å)", "Fe1": "6 Al (2 at 2.51 and 4 at 2.55 Å), 2 Nb at 2.61 Å and 6 Fe (1 at 2.69, 4 at 3.00 and 1 at 3.05 Å)", "Fe2": "7 Al at 2.52 to 2.60 Å, 1 Nb at 2.61 Å and 6 Fe at 2.72 to 3.02 Å", "Al1": "8 Fe (4 at 2.51 and 4 at 2.52 Å) and 2 Nb at 2.87 Å", "Al2": "8 Fe (4 at 2.52, 2 at 2.54 and 2 at 2.55 Å) and 6 Al (2 at 2.87, 2 at 2.99 and 2 at 3.03 Å)", "Al3": "8 Fe (4 at 2.55 and 4 at 2.60 Å), 4 Al (2 at 2.87 and 2 at 2.99 Å) and 2 Nb at 2.95 Å"}, "lowest_mixture_of_other_formulas": [{"formula": "Fe2Al", "space_group": "P-3m1", "share_of_atoms": 0.714, "formation_energy_eV_per_atom": -0.227, "structure_is_from": "Alexandria"}, {"formula": "NbAl3", "space_group": "I4/mmm", "share_of_atoms": 0.143, "formation_energy_eV_per_atom": -0.481, "structure_is_from": "the Materials Project"}, {"formula": "Nb2FeAl3", "space_group": "P6_3/mmc", "share_of_atoms": 0.143, "formation_energy_eV_per_atom": -0.408, "structure_is_from": "Alexandria"}], "energy_above_that_mixture_meV_per_atom": 116}, "notes_on_the_results": {"notes": ["Another structure of this formula, one from Alexandria in space group C2/m, is level with the crystal, and has nearly the same volume."]}, "run_times": {"relaxation_and_ground_state": ["The learned potential PET-OMat, first guess at the structure, which DFT may not use (12 atoms): 16 s on 4 vCPUs (AMD EPYC).", "r²SCAN single point (12 atoms, 64 k-points, spin-polarised): 2.9 min on 4 vCPUs (AMD EPYC).", "r²SCAN single point, 2 runs (12 atoms, spin-polarised, light settings): 18 s (243 k-points) and 24 s (320 k-points) on 16 vCPUs (AMD EPYC).", "r²SCAN relaxation, 9 runs: from 10 s (12 atoms, 240 k-points, 7 steps) to 1.9 min (24 atoms, 120 k-points, spin-polarised, 11 steps) on 16 vCPUs (AMD EPYC), summing to 7.7 min.", "r²SCAN single point (12 atoms, 320 k-points, light settings): 14 s on 4 vCPUs (AMD EPYC).", "r²SCAN single point, 38 runs (spin-polarised): from 6 s (12 atoms, 243 k-points, light settings) to 42 s (24 atoms, 288 k-points) on 16 vCPUs (AMD EPYC), summing to 13 min.", "r²SCAN single point with band energies (24 atoms, 288 k-points, bands at 150 k-points, spin-polarised): 53 s on 16 vCPUs (AMD EPYC).", "Together these used 6.1 vCPU-hours."]}}